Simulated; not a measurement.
{"formula": "BaRhH3", "space_group": "C222_1", "property": "relaxed structure and formation energy", "method": {"name": "r²SCAN", "program": "dft", "known_error": "On compounds other than oxides and halides in our tests, it missed measured formation enthalpies by 0.06 eV per atom and volumes by 1.6% on average. Its competing phases and elements may have used any of our builds. Put on one zero, their energies agreed within 0.13 meV per atom in nine of ten, but about one magnetic run in fifty ended in another state."}, "notes": ["The hull is built from a list of measured and predicted phases of these elements, in the same method. Most of those were relaxed by a learned potential and then loosely by DFT, which in a few left the potential's cell as it was.", "In our tests the cohesive energies of 22 transition metals missed by 0.4 eV per atom on average, and a compound carries its elements' errors in proportion.", "The formation energy leaves out zero-point energy, which matters with so much hydrogen.", "A label such as H1 counts that element's sites, in the structure's order.", "The formation energy is relative to bcc Ba, fcc Rh and H₂ molecules.", "Our list of phases has no other structure of this formula, so none was compared."], "structure": {"cell": {"a": 4.419, "b": 13.102, "c": 5.049}, "sites": [["Ba", "4b", 0, 0.1269, 0.25], ["Rh", "4b", 0, 0.4094, 0.25], ["H", "4a", 0.5289, 0, 0], ["H", "8c", 0.0045, 0.3191, 0.0314]], "relaxed_in": "r²SCAN", "before_relaxation": {"source": "a calculated one from the Alexandria database", "space_group": "C222_1", "cell": {"a": 4.458, "b": 13.118, "c": 5.052}, "sites": [["Ba", "4b", 0, 0.1278, 0.25], ["Rh", "4b", 0, 0.4106, 0.25], ["H", "4a", 0.5665, 0, 0], ["H", "8c", 0.0096, 0.3192, 0.0302]]}}, "values": {"formation_energy_eV_per_atom": -0.558, "energy_above_hull_meV_per_atom": 25, "cohesive_energy_eV_per_atom": 3.46, "band_gap_eV": 0.98, "gap_is_direct": false, "least_direct_gap_eV": 1.0, "density_g_per_cm3": 5.53, "volume_Å3_per_atom": 14.61, "magnetic_order": "none", "dimensions_of_bonding": 3, "is_polar": false, "nearest_neighbours_Å": {"Rh–H": 1.62, "Ba–H": 2.7}, "neighbours": {"Ba": "10 H at 2.70 to 3.13 Å", "Rh": "4 H (2 at 1.62 and 2 at 1.74 Å) [RhH₄ square, angles 86 to 94°]", "H1": "2 Rh at 1.74 Å (172° apart) and 4 Ba (2 at 2.95 and 2 at 3.13 Å)", "H2": "1 Rh at 1.62 Å and 3 Ba (1 at 2.70, 1 at 2.74 and 1 at 2.75 Å)"}, "shortest_distances_of_other_pairs_Å": {"Ba–Rh": 3.39, "Rh–Rh": 3.47}, "lowest_mixture_of_other_formulas": [{"formula": "Ba2RhH6", "space_group": "Fm-3m", "share_of_atoms": 0.9, "formation_energy_eV_per_atom": -0.648, "structure_is_from": "Alexandria"}, {"formula": "Rh", "share_of_atoms": 0.1}], "energy_above_that_mixture_meV_per_atom": 25}, "notes_on_the_results": {"notes": ["DFT reaches this structure both by itself and after a learned potential has taken the relaxation's first steps. No distortion of lower symmetry was looked for, except any that an order of spins or orbitals brings, so the crystal may be unstable against one.", "Through its 10 H, Ba shares faces with 2 Ba, edges with 6 Ba and 7 Rh, and corners with 4 Ba. Through its 4 H, Rh shares edges with 7 Ba, and corners with 2 Rh (Rh–H–Rh 172°).", "No moments survive from a start with parallel spins.", "The band gap is indirect, from a point near k = (0.5, 0, 0) to the zone-boundary point k = (0.5, 0.5, 0). At their nearest, the two edges' k-points lie 0.24 Å⁻¹ apart. The least direct gap lies at the zone-boundary point k = (0.5, 0.5, 0). Here k is in the reciprocal axes of the conventional cell.", "At its size, the gap in r²SCAN is typically 20 to 40% too narrow, by our tests, and can be under half the real one."]}, "run_times": {"relaxation_and_ground_state": ["The learned potential PET-MAD, first guess at the structure, which DFT may not use (10 atoms): 21 s on 4 vCPUs (Intel Xeon).", "r²SCAN single point, 2 runs (10 atoms, 75 k-points, spin-polarised): 11 to 12 s each on 4 vCPUs (Intel Xeon).", "r²SCAN relaxation, 3 runs (10 atoms): from 10 s (48 k-points, 6 steps) to 13 s (75 k-points, 7 steps) on 4 vCPUs (Intel Xeon), summing to 34 s.", "r²SCAN relaxation (10 atoms, 240 k-points, 4 steps): 4 s on 16 vCPUs (AMD EPYC).", "r²SCAN single point with band energies (10 atoms, 144 k-points, bands at 153 k-points): 14 s on 16 vCPUs (Intel Xeon).", "r²SCAN single point with band energies (10 atoms, 144 k-points, bands at 36 k-points): 12 s on 4 vCPUs (Intel Xeon).", "Together these used 11 vCPU-minutes."]}}